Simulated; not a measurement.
{"formula": "V2FeRuAs2", "space_group": "Pm", "property": "electric field gradients and quadrupole couplings", "method": {"name": "r²SCAN", "program": "dft", "known_error": "In our tests on 74 crystals, 83 quadrupole couplings of various elements lay typically 10% from the measured ones, and within 25% four times in five, though small ones can be far off."}, "notes": ["The gradients are for atoms at rest. Vzz is the tensor's principal value of largest size. A coupling is the size of eQVzz/h, for the isotope's tabulated quadrupole moment Q (Stone, IAEA, INDC(NDS)-0833, 2021). A site's number counts its element's sites in the structure's order.", "The remaining notes are on the crystal's structure and ground state.", "r²SCAN puts the magnetic metals Cr, Fe and Co too low in energy beside many of their compounds, so one that has been made can seem unstable, most of all where that element is among its competing phases."], "caution": "Some of these results are doubtful; see the notes after them.", "values": {"sites": {"V1": {"Vzz_1e21_V_per_m2": -0.3, "asymmetry": 0.81, "isotope": "51V", "quadrupole_coupling_size_MHz": 0.376, "highest_NQR_line_MHz": 0.075}, "V2": {"Vzz_1e21_V_per_m2": -0.28, "asymmetry": 0.32, "isotope": "51V", "quadrupole_coupling_size_MHz": 0.346, "highest_NQR_line_MHz": 0.073}, "V3": {"Vzz_1e21_V_per_m2": -0.37, "asymmetry": 0.85, "isotope": "51V", "quadrupole_coupling_size_MHz": 0.469, "highest_NQR_line_MHz": 0.093}, "V4": {"Vzz_1e21_V_per_m2": -0.28, "asymmetry": 0.78, "isotope": "51V", "quadrupole_coupling_size_MHz": 0.348, "highest_NQR_line_MHz": 0.07}, "V5": {"Vzz_1e21_V_per_m2": 0.34, "asymmetry": 0.62, "isotope": "51V", "quadrupole_coupling_size_MHz": 0.422, "highest_NQR_line_MHz": 0.087}, "V6": {"Vzz_1e21_V_per_m2": 0.164, "asymmetry": 0.21, "isotope": "51V", "quadrupole_coupling_size_MHz": 0.206, "highest_NQR_line_MHz": 0.044}, "V7": {"Vzz_1e21_V_per_m2": 0.29, "asymmetry": 0.16, "isotope": "51V", "quadrupole_coupling_size_MHz": 0.361, "highest_NQR_line_MHz": 0.077}, "V8": {"Vzz_1e21_V_per_m2": 0.156, "asymmetry": 0.88, "isotope": "51V", "quadrupole_coupling_size_MHz": 0.197, "highest_NQR_line_MHz": 0.039}, "Fe1": {"Vzz_1e21_V_per_m2": 0.199, "asymmetry": 0.89}, "Fe2": {"Vzz_1e21_V_per_m2": 0.41, "asymmetry": 0.15}, "Fe3": {"Vzz_1e21_V_per_m2": -1.38, "asymmetry": 0.01}, "Fe4": {"Vzz_1e21_V_per_m2": -0.97, "asymmetry": 0.26}, "Ru1": {"Vzz_1e21_V_per_m2": 0.7, "asymmetry": 0.18, "isotope": "101Ru", "quadrupole_coupling_size_MHz": 7.79, "highest_NQR_line_MHz": 2.32}, "Ru2": {"Vzz_1e21_V_per_m2": 0.62, "asymmetry": 0.01, "isotope": "101Ru", "quadrupole_coupling_size_MHz": 6.93, "highest_NQR_line_MHz": 2.08}, "Ru3": {"Vzz_1e21_V_per_m2": -0.75, "asymmetry": 0.53, "isotope": "101Ru", "quadrupole_coupling_size_MHz": 8.38, "highest_NQR_line_MHz": 2.4}, "Ru4": {"Vzz_1e21_V_per_m2": -0.91, "asymmetry": 0.13, "isotope": "101Ru", "quadrupole_coupling_size_MHz": 10.1, "highest_NQR_line_MHz": 3.02}, "As1": {"Vzz_1e21_V_per_m2": -1.35, "asymmetry": 0.03, "Vzz_axis": "towards a neighbouring Fe", "isotope": "75As", "quadrupole_coupling_size_MHz": 10.2, "highest_NQR_line_MHz": 5.08}, "As2": {"Vzz_1e21_V_per_m2": -0.79, "asymmetry": 0.45, "Vzz_axis": "at 28° to its shortest bond (to Fe)", "isotope": "75As", "quadrupole_coupling_size_MHz": 5.94, "highest_NQR_line_MHz": 3.07}, "As3": {"Vzz_1e21_V_per_m2": 0.79, "asymmetry": 0.33, "Vzz_axis": "towards a neighbouring Ru", "isotope": "75As", "quadrupole_coupling_size_MHz": 5.96, "highest_NQR_line_MHz": 3.03}, "As4": {"Vzz_1e21_V_per_m2": -0.58, "asymmetry": 0.75, "Vzz_axis": "at 15° to its shortest bond (to Fe)", "isotope": "75As", "quadrupole_coupling_size_MHz": 4.34, "highest_NQR_line_MHz": 2.37}, "As5": {"Vzz_1e21_V_per_m2": 0.86, "asymmetry": 0.3, "Vzz_axis": "along c (towards a neighbouring Ru)", "isotope": "75As", "quadrupole_coupling_size_MHz": 6.49, "highest_NQR_line_MHz": 3.29}, "As6": {"Vzz_1e21_V_per_m2": 0.22, "asymmetry": 0.32, "Vzz_axis": "at 30° to its shortest bond (to Fe)", "isotope": "75As", "quadrupole_coupling_size_MHz": 1.65, "highest_NQR_line_MHz": 0.841}, "As7": {"Vzz_1e21_V_per_m2": -1.25, "asymmetry": 0.75, "Vzz_axis": "along c (towards a neighbouring Ru)", "isotope": "75As", "quadrupole_coupling_size_MHz": 9.38, "highest_NQR_line_MHz": 5.11}, "As8": {"Vzz_1e21_V_per_m2": -0.31, "asymmetry": 0.91, "Vzz_axis": "along b", "isotope": "75As", "quadrupole_coupling_size_MHz": 2.35, "highest_NQR_line_MHz": 1.33}}}, "structure": {"cell": {"a": 6.881, "b": 3.948, "c": 13.185, "beta": 99.61}, "sites": [["V", "1a", 0, 0, 0], ["V", "1a", 0.2405, 0, 0.7501], ["V", "1a", 0.488, 0, 0.486], ["V", "1a", 0.7533, 0, 0.2479], ["V", "1b", 0.236, 0.5, 0.2465], ["V", "1b", 0.4799, 0.5, 0.9936], ["V", "1b", 0.7394, 0.5, 0.7453], ["V", "1b", 0.9894, 0.5, 0.4861], ["Fe", "1a", 0.0566, 0, 0.1856], ["Fe", "1a", 0.2993, 0, 0.9336], ["Fe", "1a", 0.8053, 0, 0.4275], ["Fe", "1b", 0.3013, 0.5, 0.4261], ["Ru", "1a", 0.5505, 0, 0.679], ["Ru", "1b", 0.0521, 0.5, 0.6812], ["Ru", "1b", 0.555, 0.5, 0.1828], ["Ru", "1b", 0.8035, 0.5, 0.9349], ["As", "1a", 0.1177, 0, 0.3682], ["As", "1a", 0.355, 0, 0.1173], ["As", "1a", 0.6023, 0, 0.8711], ["As", "1a", 0.8616, 0, 0.608], ["As", "1b", 0.1242, 0.5, 0.8733], ["As", "1b", 0.3595, 0.5, 0.6072], ["As", "1b", 0.6186, 0.5, 0.373], ["As", "1b", 0.8805, 0.5, 0.1256]], "relaxed_in": "r²SCAN", "starting_structure": "a calculated one from the Open Quantum Materials Database"}, "ground_state": {"method": "r²SCAN", "program": "dft", "energy_above_hull_meV_per_atom": 47, "magnetic_order": "none"}, "notes_on_the_results": {"notes": ["By Löwdin's projections, As1's p orbital along the axis of Vzz holds 1.30 electrons, and the two across it 1.30 each on average; As5's p orbital along the axis of Vzz holds 1.27 electrons, and the two across it 1.28 each on average; As7's p orbital along the axis of Vzz holds 1.29 electrons, and the two across it 1.29 each on average. These counts move charge from anions to cations, so they compare only between sites with like neighbours, and to about 0.03 electron. In our tests an imbalance of under 0.2 electron followed the gradient poorly.", "Where the asymmetry is near 1, Vzz's sign and axis say little.", "The remaining notes are on the crystal's structure and ground state.", "In r²SCAN, a gap as narrow as this crystal's is often half the real one, or less."]}, "run_times": {"this_property": ["r²SCAN single point with electric field gradients (24 atoms, 120 k-points): 47 s on 16 vCPUs (AMD EPYC).", "r²SCAN single point (24 atoms, 120 k-points): 53 s on 16 vCPUs (AMD EPYC).", "Together these used 27 vCPU-minutes."]}}